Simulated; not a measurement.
{"reaction": "S(OEt)2 → S(OEt) + OEt", "what": "Loss of OEt from diethoxosulfur as a radical, in the gas", "ligands": {"OEt": "ethoxo"}, "about": "Each species is calculated as one uncharged molecule in vacuum, in its lowest form found, whatever its form in a real solid, liquid or vapour. Molecules are chosen to fill series, and some have never been made.", "series": ["Loss of OEt from M(OEt)2 as a radical, in the gas", "Loss of X from SX2 as a radical, in the gas"], "method": {"program": "The DFT code, in Gaussian basis sets, with all electrons and scalar relativity (X2C).", "structures": "Shapes, conformers and spins were searched with the learned potential OrbMol-v2. The lowest few of each spin were then relaxed in PBE0-D3(BJ), which also gave the harmonic vibrations. That used x2c-TZVPPall on C and H, and the energies' basis on other atoms.", "energies": "Single points on those structures, each with a search for lower electronic states, in x2c-TZVPPall (quadruple zeta from K on) with added diffuse functions, and with no counterpoise correction. Open shells are unrestricted, and so is a singlet where that lowers it. Each species has the spin that is lowest in ωB97M-V, which is the main method. ωB97M(2) is a double hybrid.", "CCSD(T)": "On restricted Hartree–Fock orbitals, in x2c-TZVPPall, plus MP2's change on going to x2c-QZVPPall with added diffuse functions. Hf to Hg instead have cc-pwCVTZ-PP and cc-pwCVQZ-PP, with core potentials. The valence is correlated, with any shells just under it, and the rest is frozen. It isn't extrapolated to a complete basis.", "thermal_terms": "An ideal gas at 1 bar, of rigid rotors with PBE0-D3(BJ)'s unscaled harmonic vibrations. The entropy of modes under about 100 cm⁻¹ is damped by Grimme's formula. Only one conformer counts, so entropies and free energies of floppy molecules are rough. All the methods share these terms, and the spin–orbit shift.", "charges_and_bond_orders": "Intrinsic charges and spin populations come from the DFT code's own form of intrinsic atomic orbitals, and bond orders are Wiberg–Mayer indices in similar orbitals.", "spin_orbit_coupling": "Only degenerate radicals' first-order lowering is counted, from their PBE0 orbitals, or for a free atom from the DFT code's built-in PBE atom."}, "check_against_measurements": "This reaction counts as unchecked, as the check had too few cases like it. On 36 measured main-group bond enthalpies (nearly all to H, halogens or alkyls, and none of them to Ga or In), ωB97M-V is off by a mean of 10 kJ/mol (3.1%), and passes the marks that were set beforehand.", "check_of_the_search": "Of 139 random reactions that were searched again, with 2.5 times the effort and other random starts, 0 of 263 species and 2 of 32 saddles came out over 4 kJ/mol lower. The largest fall in a barrier was 41 kJ/mol (13%). The reaction enthalpies moved by a mean of 0.1 kJ/mol (0.04%). That leaves out 1 whose repeat hadn't ended.", "products_less_reactants": {"enthalpy_at_298_K_kJ_per_mol": {"ωB97M-V": 264.0, "PBE0-D3(BJ)": 249.1, "r²SCAN-D4": 243.1, "ωB97M(2)": 270.3, "CCSD(T)": 269.5}, "agreement": "The 5 values agree on its sign. They span 27 kJ/mol, or 10% of ωB97M-V's.", "its_parts_kJ_per_mol": {"ωB97M-V electronic energy": 279.9, "spin–orbit shift": 0.0, "PBE0-D3(BJ) zero-point energy": -18.5, "heating to 298 K": 2.7}, "PBE0-D3(BJ)_entropy_at_298_K_J_per_mol_K": 198, "ωB97M-V_Gibbs_energy_at_1_bar_kJ_per_mol": {"298 K": 205, "500 K": 163, "700 K": 122}, "D3(BJ)_dispersion's_part_of_PBE0's_value_kJ_per_mol": 7.3}, "the_broken_bond_in_PBE0-D3(BJ)": {"ligand": "OEt", "distances_Å": {"S–O": 1.628}, "bond_order": 0.91, "relaxed_force_constant_N_per_m": 409, "ligand's_intrinsic_charge_e": -0.31, "ligand's_Bader_charge_e": -0.57, "electronic_energy_to_part_the_unrelaxed_fragments_kJ_per_mol": 279, "their_relaxation_afterwards_kJ_per_mol": {"the rest": -1, "the ligand": -13}}, "ceilings_on_the_rate": {"method": "A rough ceiling, as no path was searched: the equilibrium constant, times the rate at which the two products would rejoin if every collision of hard spheres 5 Å across did so, and at most kT/h. A barrier to rejoining, a change of spin or the need to line up makes the real rate lower, perhaps by powers of ten. It's the forward rate alone, in the high-pressure limit, so a small molecule at a reactor's pressure can be far slower, and a surface far faster. The rates aren't checked against measurements, and an error of 10 kJ/mol changes one 8-fold at 300 °C. The methods share their entropies, whose error can be tenfold too, and isn't in the spread.", "200 °C": {"log10_of_the_rate_per_s": {"ωB97M-V": -8.8, "PBE0-D3(BJ)": -7.1, "r²SCAN-D4": -6.5, "ωB97M(2)": -9.5, "CCSD(T)": -9.4}, "spread_across_methods_in_powers_of_ten": 3.0, "in_ωB97M-V": {"set_by": "the products' parting", "ΔH_kJ_per_mol": 263, "log10_of_the_prefactor_of_exp(−ΔH/RT)_per_s": 20.3}}, "300 °C": {"log10_of_the_rate_per_s": {"ωB97M-V": -3.7, "PBE0-D3(BJ)": -2.3, "r²SCAN-D4": -1.8, "ωB97M(2)": -4.2, "CCSD(T)": -4.2}, "spread_across_methods_in_powers_of_ten": 2.5, "in_ωB97M-V": {"set_by": "the products' parting", "ΔH_kJ_per_mol": 263, "log10_of_the_prefactor_of_exp(−ΔH/RT)_per_s": 20.3}}, "400 °C": {"log10_of_the_rate_per_s": {"ωB97M-V": -0.1, "PBE0-D3(BJ)": 1.1, "r²SCAN-D4": 1.5, "ωB97M(2)": -0.6, "CCSD(T)": -0.5}, "spread_across_methods_in_powers_of_ten": 2.1, "in_ωB97M-V": {"set_by": "the products' parting", "ΔH_kJ_per_mol": 262, "log10_of_the_prefactor_of_exp(−ΔH/RT)_per_s": 20.2}}}, "species": [{"species": "S(OEt)2", "name": "diethoxosulfur", "formula": "C4H10O2S", "spin": "singlet", "starts_relaxed": {"by the learned potential": 32, "by DFT, until clearly higher": 3}, "in_PBE0-D3(BJ)": {"bonds_to_the_centre": [{"ligand": "OEt", "count": 2, "distances_Å": {"S–O": 1.628}, "bond_order": 0.91, "relaxed_force_constant_N_per_m": 409, "ligand's_intrinsic_charge_e": -0.31}], "angles_degrees": {"O–S–O": [104]}, "centre's_charge_e": {"intrinsic": 0.62, "Bader": 1.14}, "dipole_moment_D": 1.53, "highest_filled_level_eV": -6.22, "orbital_gap_eV": 6.07, "zero_point_energy_kJ_per_mol": 373.5, "entropy_at_298_K_J_per_mol_K": 394, "strongest_harmonic_infrared_bands_[cm⁻¹,km/mol]": [[781, 108], [914, 160], [1062, 173], [1075, 49], [3140, 84]], "atoms_Å": "S 0.000 0.000 0.000; C 0.162 -3.854 -0.547; C -0.018 -2.585 0.243; O 0.248 -1.479 -0.633; H -0.528 -3.887 -1.391; H 1.180 -3.931 -0.931; H -0.030 -4.719 0.091; H -1.036 -2.489 0.630; H 0.675 -2.541 1.087; C 3.577 0.977 1.194; C 2.500 0.676 0.187; O 1.326 0.266 0.906; H 4.488 1.290 0.681; H 3.807 0.094 1.792; H 3.267 1.777 1.867; H 2.799 -0.130 -0.488; H 2.253 1.553 -0.418"}}, {"species": "S(OEt)", "name": "ethoxosulfur", "formula": "C2H5OS", "spin": "doublet", "⟨S²⟩_in_ωB97M-V": 0.753, "starts_relaxed": {"by the learned potential": 24, "by DFT, until clearly higher": 2}, "in_PBE0-D3(BJ)": {"bonds_to_the_centre": [{"ligand": "OEt", "count": 1, "distances_Å": {"S–O": 1.611}, "bond_order": 1.17, "relaxed_force_constant_N_per_m": 500, "ligand's_intrinsic_charge_e": -0.18}], "centre's_charge_e": {"intrinsic": 0.18, "Bader": 0.49}, "centre's_intrinsic_spin_population": 0.79, "dipole_moment_D": 2.29, "highest_filled_level_eV": -6.53, "orbital_gap_eV": 3.27, "zero_point_energy_kJ_per_mol": 185.8, "entropy_at_298_K_J_per_mol_K": 312, "strongest_harmonic_infrared_bands_[cm⁻¹,km/mol]": [[936, 28], [1058, 95], [1404, 18], [3066, 28], [3146, 19]], "atoms_Å": "S 0.000 0.000 0.000; C -2.432 -0.854 2.022; C -2.217 0.444 1.291; O -0.813 0.745 1.175; H -3.501 -1.046 2.131; H -1.991 -1.682 1.464; H -1.984 -0.820 3.016; H -2.649 0.419 0.288; H -2.632 1.291 1.840"}}, {"species": "OEt", "name": "ethoxyl radical", "formula": "C2H5O", "smiles": "CC[O]", "spin": "doublet", "⟨S²⟩_in_ωB97M-V": 0.754}], "run_times": ["search over shapes, conformers and spins, with the learned potential OrbMol-v2, 3 runs (8 to 17 atoms): 14 to 73 s each on 4 vCPUs (AMD EPYC).", "PBE0-D3(BJ) relaxations and vibrations, in the DFT code (17 atoms): 106 s on 8 vCPUs (AMD EPYC).", "single points in four functionals, with PBE0's charges and bond orders, in the DFT code (17 atoms): 56 s on 8 vCPUs (AMD EPYC).", "PBE0-D3(BJ) relaxations and vibrations, in the DFT code, 2 runs (8 to 9 atoms): 45 to 72 s each on 4 vCPUs (AMD EPYC).", "single points in four functionals, with PBE0's charges and bond orders, in the DFT code, 2 runs (8 to 9 atoms): 31 to 59 s each on 4 vCPUs (AMD EPYC).", "CCSD(T) in a triple-zeta basis, and MP2 in a quadruple-zeta one, in the DFT code (17 atoms): 138 s on 16 vCPUs (AMD EPYC).", "CCSD(T) in a triple-zeta basis, and MP2 in a quadruple-zeta one, in the DFT code, 2 runs (8 to 9 atoms): 27 to 89 s each on 8 vCPUs (AMD EPYC).", "PBE0-D3(BJ) single points of the two unrelaxed fragments, in the DFT code (9 atoms): 12 s on 4 vCPUs (AMD EPYC)."]}